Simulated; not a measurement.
{"formula": "NbPdSi", "space_group": "P2_1/m", "property": "electric field gradients and quadrupole couplings", "method": {"name": "r²SCAN", "program": "our DFT code", "known_error": "In our tests on 74 crystals, 83 quadrupole couplings of various elements lay typically 10% from the measured ones, and within 25% four times in five, though small ones can be far off."}, "notes": ["The gradients are for atoms at rest. Vzz is the tensor's principal value of largest size. A coupling is the size of eQVzz/h, for the isotope's tabulated quadrupole moment Q (Stone, IAEA, INDC(NDS)-0833, 2021). A site's number counts its element's sites in the structure's order."], "caution": "Some of these results are doubtful; see the notes after them.", "values": {"sites": {"Nb1": {"Vzz_1e21_V_per_m2": -2.97, "asymmetry": 0.11, "Vzz_axis": "towards a neighbouring Si", "isotope": "93Nb", "quadrupole_coupling_size_MHz": 23.0, "highest_NQR_line_MHz": 3.83}, "Nb2": {"Vzz_1e21_V_per_m2": -2.31, "asymmetry": 0.59, "Vzz_axis": "at 59° to its shortest bond (to Si)", "isotope": "93Nb", "quadrupole_coupling_size_MHz": 17.9, "highest_NQR_line_MHz": 2.89}, "Nb3": {"Vzz_1e21_V_per_m2": -3.21, "asymmetry": 0.9, "Vzz_axis": "at 32° to its shortest bond (to Si)", "isotope": "93Nb", "quadrupole_coupling_size_MHz": 24.9, "highest_NQR_line_MHz": 3.86}, "Pd1": {"Vzz_1e21_V_per_m2": 1.96, "asymmetry": 0.24, "isotope": "105Pd", "quadrupole_coupling_size_MHz": 31.3, "highest_NQR_line_MHz": 9.3}, "Pd2": {"Vzz_1e21_V_per_m2": 1.86, "asymmetry": 0.46, "isotope": "105Pd", "quadrupole_coupling_size_MHz": 29.7, "highest_NQR_line_MHz": 8.58}, "Pd3": {"Vzz_1e21_V_per_m2": -2.54, "asymmetry": 0.18, "isotope": "105Pd", "quadrupole_coupling_size_MHz": 40.5, "highest_NQR_line_MHz": 12.1}, "Si1": {"Vzz_1e21_V_per_m2": -2.02, "asymmetry": 0.92}, "Si2": {"Vzz_1e21_V_per_m2": 0.48, "asymmetry": 0.07}, "Si3": {"Vzz_1e21_V_per_m2": 2.23, "asymmetry": 0.08}}}, "structure": {"cell": {"a": 6.505, "b": 3.753, "c": 11.152, "beta": 89.96}, "sites": [["Nb", "2e", 0.0237, 0.25, 0.2092], ["Nb", "2e", 0.5308, 0.25, 0.1092], ["Nb", "2e", 0.6357, 0.25, 0.4295], ["Pd", "2e", 0.0152, 0.25, 0.5899], ["Pd", "2e", 0.1515, 0.25, 0.9597], ["Pd", "2e", 0.6273, 0.25, 0.703], ["Si", "2e", 0.2316, 0.25, 0.4102], ["Si", "2e", 0.269, 0.25, 0.7488], ["Si", "2e", 0.7653, 0.25, 0.9085]], "relaxed_in": "r²SCAN", "starting_structure": "a calculated one from the Alexandria database"}, "ground_state": {"method": "r²SCAN", "program": "our DFT code", "energy_above_hull_meV_per_atom": 34, "magnetic_order": "none"}, "notes_on_the_results": {"notes": ["By Löwdin's projections, Nb1's d orbitals hold 4.41 electrons, and dxy + dx²−y² − (dxz + dyz)/2 − dz² is +0.01, with z along the axis of Vzz; Nb2's d orbitals hold 4.35 electrons, and dxy + dx²−y² − (dxz + dyz)/2 − dz² is −0.08, with z along the axis of Vzz; Nb3's d orbitals hold 4.34 electrons, and dxy + dx²−y² − (dxz + dyz)/2 − dz² is −0.02, with z along the axis of Vzz. These counts move charge from anions to cations, so they compare only between sites with like neighbours, and to about 0.03 electron. A positive imbalance makes Vzz more positive, but uneven p orbitals, which aren't counted, often outweigh it.", "The gradient at Pd1, Pd2 and Pd3 is what is left of large parts that cancel. In our repeats of gradients over 0.3 × 10²¹ V/m² that passed our other checks, our DFT code's and VASP's sizes differed by over a quarter at 3 of 36 sites of Pd and 12 of 55 of Pt.", "At Pd1, Pd2, Pd3, Si1, Si2 and Si3, a coarser mesh of k-points may change the gradient by up to a quarter, or by 0.04 × 10²¹ V/m² where it is small.", "Where the asymmetry is near 1, Vzz's sign and axis say little.", "The remaining notes are on the crystal's structure and ground state.", "The crystal lies 34 meV per atom above another structure of this formula, one from the Materials Project in space group Pnma."]}, "run_times": {"this_property": ["Our DFT code, r²SCAN single point with electric field gradients, 2 runs (18 atoms): 30 s (336 k-points) and 49 s (672 k-points) on 16 vCPUs (Intel Xeon).", "Our DFT code, r²SCAN single point (18 atoms, 336 k-points): 48 s on 16 vCPUs (Intel Xeon).", "Together these used 34 vCPU-minutes."]}}